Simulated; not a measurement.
{"series": "The resistance of the Σ9 (221)[1-10] symmetric tilt boundary in cubic conductors", "what_changes": "the conductor, and with it any crystal structure and the boundary's lowest form, such as which element lies on its plane", "about": "These values are gathered from the members' own records, and the series may have further members that aren't given here. A pair of members is compared in the methods that have both. The methods disagree on it if two put it in opposite orders, each by more than any stated margin, and it's otherwise too close to tell if one is within that margin. Signs are counted likewise. A percentage is null where the mean size is within the margin. Agreement between methods doesn't show that they're right.", "quantities": [{"quantity": "the specific resistance at 300 K, in fΩ m²", "methods_and_checks": [{"for": ["Cu (fcc)", "Ag (fcc)", "Al (fcc)", "Mo (bcc)", "Nb (bcc)", "Rh (fcc)"], "about": "Landauer transmission from plane-wave DFT, in r²SCAN, PBEsol and LAK (the meta-GGA of Lebeda, Aschebrock and Kümmel), across one flat, ordered boundary that r²SCAN relaxed from potentials' proposals. The resistance leaves out the perfect crystals' ballistic one. This method missed its lab check. As a share of what measured polycrystals show for each boundary crossed, which is itself uncertain by up to twofold, the median resistance of clean coincidence boundaries was about 90% in Al, 20% in Cu and 20% in Ni. Against less certain measurements it was about 50% in Au and 80% in Mo. Aluminium's coherent twin resisted 9 times as much as in its one measurement, in each of two programs. Earlier studies by this method missed too, as real boundaries in bulk metals resisted more than the calculated ones."}, {"for": ["Al3Sc (L12)", "CoSi2 (fluorite)", "NiAl (CsCl type)", "NiSi2 (fluorite)", "RhAl (CsCl type)", "RuAl (CsCl type)", "TiN (rock salt)", "ZrN (rock salt)"], "about": "Landauer transmission from plane-wave DFT, in r²SCAN, PBEsol and LAK (the meta-GGA of Lebeda, Aschebrock and Kümmel), across one flat, ordered boundary that r²SCAN relaxed from potentials' proposals. The resistance leaves out the perfect crystals' ballistic one. We found no usable measurement of the resistance of a boundary or fault in such a compound. On elemental metals' clean boundaries this method missed its lab check, as in earlier studies, since real polycrystals resisted up to several times as much."}, {"for": ["Au (fcc)", "Ir (fcc)", "Ta (bcc)", "W (bcc)"], "about": "Landauer transmission from plane-wave DFT, in r²SCAN, PBEsol, LAK (the meta-GGA of Lebeda, Aschebrock and Kümmel) and PBEsol+SOC (with spin–orbit coupling), across one flat, ordered boundary that r²SCAN relaxed from potentials' proposals. The resistance leaves out the perfect crystals' ballistic one. This method missed its lab check. As a share of what measured polycrystals show for each boundary crossed, which is itself uncertain by up to twofold, the median resistance of clean coincidence boundaries was about 90% in Al, 20% in Cu and 20% in Ni. Against less certain measurements it was about 50% in Au and 80% in Mo. Aluminium's coherent twin resisted 9 times as much as in its one measurement, in each of two programs. Earlier studies by this method missed too, as real boundaries in bulk metals resisted more than the calculated ones."}, {"for": ["Co (fcc)", "Ni (fcc)"], "about": "The resistance leaves out the perfect crystals' ballistic one. In a magnet each spin's resistance is found alone, and the two are combined in parallel. This method missed its lab check. As a share of what measured polycrystals show for each boundary crossed, which is itself uncertain by up to twofold, the median resistance of clean coincidence boundaries was about 90% in Al, 20% in Cu and 20% in Ni. Against less certain measurements it was about 50% in Au and 80% in Mo. Aluminium's coherent twin resisted 9 times as much as in its one measurement, in each of two programs. Earlier studies by this method missed too, as real boundaries in bulk metals resisted more than the calculated ones."}, {"for": ["CoAl (CsCl type)"], "about": "The resistance leaves out the perfect crystals' ballistic one. We found no usable measurement of the resistance of a boundary or fault in such a compound. On elemental metals' clean boundaries this method missed its lab check, as in earlier studies, since real polycrystals resisted up to several times as much."}, {"for": ["IrAl (CsCl type)", "TaC (rock salt)"], "about": "Landauer transmission from plane-wave DFT, in r²SCAN, PBEsol, LAK (the meta-GGA of Lebeda, Aschebrock and Kümmel) and PBEsol+SOC (with spin–orbit coupling), across one flat, ordered boundary that r²SCAN relaxed from potentials' proposals. The resistance leaves out the perfect crystals' ballistic one. We found no usable measurement of the resistance of a boundary or fault in such a compound. On elemental metals' clean boundaries this method missed its lab check, as in earlier studies, since real polycrystals resisted up to several times as much."}, {"for": ["Pd (fcc)", "V (bcc)"], "about": "The resistance leaves out the perfect crystals' ballistic one. This method missed its lab check. As a share of what measured polycrystals show for each boundary crossed, which is itself uncertain by up to twofold, the median resistance of clean coincidence boundaries was about 90% in Al, 20% in Cu and 20% in Ni. Against less certain measurements it was about 50% in Au and 80% in Mo. Aluminium's coherent twin resisted 9 times as much as in its one measurement, in each of two programs. Earlier studies by this method missed too, as real boundaries in bulk metals resisted more than the calculated ones."}, {"for": ["Pt (fcc)"], "about": "The resistance leaves out the perfect crystals' ballistic one. This method missed its lab check. As a share of what measured polycrystals show for each boundary crossed, which is itself uncertain by up to twofold, the median resistance of clean coincidence boundaries was about 90% in Al, 20% in Cu and 20% in Ni. Against less certain measurements it was about 50% in Au and 80% in Mo. Aluminium's coherent twin resisted 9 times as much as in its one measurement, in each of two programs. Earlier studies by this method missed too, as real boundaries in bulk metals resisted more than the calculated ones."}], "members": [{"member": "Cu (fcc)", "r²SCAN": 0.248, "PBEsol": 0.245, "LAK": 0.253}, {"member": "Ag (fcc)", "r²SCAN": 0.249, "PBEsol": 0.265, "LAK": 0.236}, {"member": "Al (fcc)", "r²SCAN": 0.388, "PBEsol": 0.347, "LAK": 0.395}, {"member": "Al3Sc (L12)", "r²SCAN": 1.73, "PBEsol": 1.72, "LAK": 1.77}, {"member": "Au (fcc)", "r²SCAN": 0.343, "PBEsol": 0.357, "LAK": 0.333, "PBEsol+SOC": 0.384}, {"member": "Co (fcc)"}, {"member": "CoAl (CsCl type)"}, {"member": "CoSi2 (fluorite)", "r²SCAN": 1.97, "PBEsol": 1.88, "LAK": 2.05}, {"member": "Ir (fcc)", "r²SCAN": 0.636, "PBEsol": 0.612, "LAK": 0.676, "PBEsol+SOC": 0.673}, {"member": "IrAl (CsCl type)", "note": "In r²SCAN, PBEsol, LAK and PBEsol+SOC: a crystal's potential in the slab strays from its bulk's by over 0.15 eV somewhere, so the slab may be too short. In the transmission's longer slab r²SCAN leaves a force of 0.16 eV/Å on a relaxed atom.", "r²SCAN": 5.27, "PBEsol": 4.31, "LAK": 8.04, "PBEsol+SOC": 5.96}, {"member": "Mo (bcc)", "note": "In the transmission's longer slab r²SCAN leaves a force of 0.11 eV/Å on a relaxed atom.", "r²SCAN": 0.892, "PBEsol": 0.845, "LAK": 0.943}, {"member": "Nb (bcc)", "note": "In the transmission's longer slab r²SCAN leaves a force of 0.13 eV/Å on a relaxed atom.", "r²SCAN": 0.539, "PBEsol": 0.513, "LAK": 0.567}, {"member": "Ni (fcc)"}, {"member": "NiAl (CsCl type)", "note": "Few or none of the search's random starts led straight to this form, so a lower one may well exist.", "r²SCAN": 1.11, "PBEsol": 1.06, "LAK": 1.18}, {"member": "NiSi2 (fluorite)", "r²SCAN": 2.45, "PBEsol": 2.34, "LAK": 2.66}, {"member": "Pd (fcc)"}, {"member": "Pt (fcc)"}, {"member": "Rh (fcc)", "r²SCAN": 0.407, "PBEsol": 0.409, "LAK": 0.398}, {"member": "RhAl (CsCl type)", "r²SCAN": 2.25, "PBEsol": 2.22, "LAK": 2.34}, {"member": "RuAl (CsCl type)", "r²SCAN": 0.839, "PBEsol": 0.809, "LAK": 0.889}, {"member": "Ta (bcc)", "note": "In the transmission's longer slab r²SCAN leaves a force of 0.12 eV/Å on a relaxed atom.", "r²SCAN": 1.05, "PBEsol": 0.974, "LAK": 1.18, "PBEsol+SOC": 0.987}, {"member": "TaC (rock salt)", "note": "In the transmission's longer slab r²SCAN leaves a force of 0.20 eV/Å on a relaxed atom.", "r²SCAN": 1.35, "PBEsol": 1.33, "LAK": 1.35, "PBEsol+SOC": 1.34}, {"member": "TiN (rock salt)", "note": "In the transmission's longer slab r²SCAN leaves a force of 0.11 eV/Å on a relaxed atom.", "r²SCAN": 1.31, "PBEsol": 1.31, "LAK": 1.3}, {"member": "V (bcc)"}, {"member": "W (bcc)", "note": "In r²SCAN, PBEsol and PBEsol+SOC: the program didn't reach its target for the k-points. In the transmission's longer slab r²SCAN leaves a force of 0.16 eV/Å on a relaxed atom.", "r²SCAN": 1.84, "PBEsol": 1.69, "LAK": 2.17, "PBEsol+SOC": 1.95}, {"member": "ZrN (rock salt)", "note": "In the transmission's longer slab r²SCAN leaves a force of 0.13 eV/Å on a relaxed atom.", "r²SCAN": 1.75, "PBEsol": 1.64, "LAK": 1.81}]}]}